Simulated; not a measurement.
{"material": "amorphous C₆₀B₁₈N₁₇H₅ at 2.467 g/cm³", "nominal_atomic_percent": {"B": 18.0, "C": 60.0, "H": 5.0, "N": 17.0}, "how_its_cells_were_made": "Learned potentials (NEPs) cooled 6 melts of about 105 atoms (starting temperature 4000 K) at 35 K/ps, at the stated density. Of several coolings of each, the amorphous one of lowest energy was annealed by the learned potential PET-MAD. The amorphous ones were 3 from NEP89. VASP, in r²SCAN+rVV10 without spin, then relaxed each glass's atoms at 0 K. Springs hindered gas molecules from forming while it was hot. The density is an input. So fast a quench leaves far more dangling bonds than a real film has, and the composition may really crystallise or unmix.", "cell": "Number 2 of 3. One cell's values scatter about the glass's.", "atoms_in_the_cell": {"B": 19, "C": 63, "H": 5, "N": 18}, "structure": {"method": "A learned potential's quench, last relaxed in r²SCAN+rVV10 by our DFT code.", "cubic_cell_side_angstrom": 9.362, "positions_angstrom": {"B": [[4.69, 1.8, 1.41], [6.54, 1.37, 3.33], [6.74, 7.16, 5.79], [2.83, 2.98, 6.98], [4.13, 3.87, 3.04], [4.21, 1.59, 3.79], [4.94, 4.57, 5.26], [8.9, 6.04, 6.66], [4.93, 5.33, 0.93], [6.51, 4.27, 3.33], [7.39, 5.07, 1.36], [8.59, 8.58, 0.75], [0.18, 6.44, 9.08], [6.82, 0.58, 8.99], [8.18, 1.35, 4.88], [7.88, 8.59, 3.43], [0.26, 7.04, 2.25], [2.96, 1.43, 5.87], [7.82, 7.89, 7.91]], "C": [[4.11, 4.75, 8.1], [4.51, 1.45, 8.26], [0.83, 2.02, 1.23], [5.81, 8.73, 1.97], [7.25, 2.95, 3.44], [7.82, 2.84, 7.19], [5.47, 4.44, 7.65], [0.3, 2.5, 2.52], [6.23, 6.6, 2.65], [0.87, 5.72, 2.68], [3.47, 4.76, 5.65], [8.8, 1.74, 7.14], [0.28, 1.57, 8.25], [7.6, 2.77, 4.87], [3.05, 5.02, 3.14], [1.69, 5.11, 7.48], [3.34, 8.19, 7.99], [7.08, 3.31, 6.06], [4.86, 6.47, 2.04], [5.92, 0.84, 1.91], [1.11, 2.26, 3.73], [1.86, 0.19, 9.34], [2.42, 8.17, 6.96], [1.13, 0.46, 8.2], [1.95, 1.12, 3.62], [4.4, 7.41, 5.97], [2.09, 0.38, 2.41], [8.86, 6.45, 4.41], [7.6, 3.53, 8.36], [1.29, 8.99, 7.03], [1.64, 0.88, 1.19], [4.85, 7.81, 1.25], [0.77, 5.16, 6.44], [6.84, 1.47, 0.87], [5.9, 4.12, 6.32], [8.91, 0.85, 6.05], [2.57, 4.82, 4.63], [2.36, 5.24, 0.56], [6.67, 7.94, 2.71], [6.46, 4.34, 8.62], [2.02, 5.2, 2.01], [8.3, 2.71, 2.48], [2.19, 7.79, 4.57], [1.43, 5.54, 8.86], [1.24, 3.04, 4.92], [3.75, 4.99, 0.07], [4.57, 7.89, 7.35], [3.67, 6.43, 2.97], [2.97, 7.69, 5.73], [3.09, 0.96, 4.47], [0.24, 2.4, 0.03], [3.53, 8.37, 1.12], [2.95, 8.66, 9.28], [9.15, 7.76, 3.66], [8.43, 3.3, 0.17], [3.04, 4.53, 7.11], [0.85, 8.33, 4.67], [2.96, 7.57, 3.31], [5.68, 8.66, 7.42], [7.7, 2.46, 1.17], [1.1, 4.59, 5.02], [0.41, 5.44, 4.0], [0.48, 9.12, 5.89]], "H": [[8.66, 0.01, 1.61], [0.03, 4.57, 1.48], [5.45, 0.38, 4.87], [5.26, 7.61, 0.25], [5.73, 1.96, 5.21]], "N": [[7.71, 0.56, 3.8], [5.21, 4.32, 3.89], [5.43, 7.0, 5.23], [5.49, 1.31, 4.46], [1.91, 2.47, 5.98], [3.68, 1.78, 7.17], [6.26, 4.93, 0.48], [6.84, 8.12, 6.87], [2.91, 8.62, 2.34], [4.15, 2.48, 2.57], [5.69, 0.52, 8.09], [8.7, 6.75, 7.91], [8.61, 4.59, 0.83], [4.28, 2.01, 0.03], [8.04, 6.43, 5.51], [9.33, 7.35, 0.9], [7.06, 5.5, 2.75], [7.74, 8.82, 9.0]]}}, "density": {"method": "It's an input.", "g_per_cm3": 2.47}, "pressure": {"method": "The static pressure at that density, in r²SCAN+rVV10 by our DFT code.", "known_error": "It was within 1.5 GPa of VASP's in 19 films. It depends on the quench, and isn't a prediction of a deposited film's stress.", "gpa": 3.1}, "thermal_conductivity": {"method": "Calculated by the harmonic theory of Allen and Feldman, in r²SCAN+rVV10 without spin, by our plane-wave PAW DFT code. That relaxed the cell's atoms again at its volume, to 0.003 eV/Å, and found its force constants by perturbation theory, at 500 eV and the k-point (¼, ¼, ¼). They were interpolated to 4×4×4 wavevectors. The long-ranged forces of the Born charges are left out in this cell, where the filled and empty levels at that k-point, which may be a defect's, lie within 0.5 eV, and the levels there are smeared by 0.05 eV. A mode's diffusivity sums its couplings to the others by the heat flux, and we gave that sum's delta function a Gaussian's standard deviation of 2.5 meV, which is four spacings of the lower half of the modes. The modes have Bose–Einstein statistics, and the structure is frozen at every temperature. Anharmonicity, the long free paths of sound waves, any electrons' heat and a film's interfaces are left out.", "known_error": "It failed its check, and can read far too low. For 17 films of silicon nitride, silicon and carbon at room temperature, it gave a median 0.7 of the measured value, and 0.4 to 1.0 for eight in ten. It told them apart no better than one constant does. Hydrogenated silicon came out at a third of the measured value, and a bulk diamond-like carbon at under a tenth. Three carbon films read 0.8 to 1.5 at room temperature, and 0.4 to 0.9 at 100 K.", "cautions": ["Some of these results are doubtful; see the notes after them."], "at_300_k_w_per_m_k": 1.97, "along_x_y_and_z_at_300_k_w_per_m_k": [2.16, 1.34, 2.41], "by_temperature_w_per_m_k": {"100 K": 0.472, "150 K": 0.866, "200 K": 1.27, "250 K": 1.65, "300 K": 1.97, "400 K": 2.47, "500 K": 2.81, "600 K": 3.04}, "notes_on_the_results": {"cautions": ["In this cell, halving or doubling the Gaussian changes the value at 100 K by 19%."]}}, "notes_on_the_results": {"remarks": ["3 of the 6 melts ended with crystallites or stacked layers, and are left out."]}, "run_times": ["r²SCAN+rVV10 relaxation, perturbation theory and Allen–Feldman sums in our DFT code (105 atoms): 354 s on 16 vCPUs (AMD EPYC)."]}